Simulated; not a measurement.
{"formula": "Ba3LaO4", "space_group": "Pmn2_1", "property": "magnetic moments under pressure", "method": {"name": "r²SCAN, from cells of slightly less and more volume with the shape and atoms relaxed, at 0 K", "program": "dft", "known_error": "In our tests of r²SCAN on three strongly magnetic metals, the net moment's fall with pressure was within 12% of the measured one in two of them, but three times too small in YFe₂, and in 29 crystals whose d ln m/d ln V was 1 or more, another meta-GGA found no magnetic order in half, and typically differed by a factor of two in the rest."}, "notes": ["The remaining notes are on the crystal's structure and ground state.", "Without a U, r²SCAN can turn an insulating oxide or halide with moments into a metal.", "r²SCAN can give a metal moments that are too large, or that the real one lacks, and can choose the wrong order."], "caution": "Some of these results are doubtful; see the notes after them.", "values": {"log_moment_slope_with_log_volume": -0.55, "hydrostatic_bulk_modulus_GPa": 52.4}, "structure": {"cell": {"a": 9.06, "b": 7.936, "c": 5.358}, "sites": [["Ba", "2a", 0, 0.1654, 0], ["Ba", "4b", 0.2476, 0.3407, 0.4992], ["La", "2a", 0, 0.8297, 0.5084], ["O", "2a", 0, 0.1245, 0.4975], ["O", "2a", 0, 0.8366, 0.9703], ["O", "4b", 0.2287, 0.6996, 0.4976]], "relaxed_in": "r²SCAN", "starting_structure": "a calculated one from the Alexandria database"}, "ground_state": {"method": "r²SCAN", "program": "dft", "energy_above_hull_meV_per_atom": 83, "magnetic_order": "ferromagnetic", "kind_of_order_is_decided_in_this_method": false}, "notes_on_the_results": {"notes": ["With 2% less and more volume (steps of 0.02 in ln V), and the shape and atoms relaxed, in the same magnetic order, the pressure changes by +1.12 and −0.98 GPa, which is a bulk modulus of 52.4 GPa. Each 1% of volume changes a by 0.32%, b by 0.57% and c by 0.11%.", "The integral of the spin density's size, which is 0.12 μB per atom, changes by +1.31% when squeezed and by −0.88% when stretched, so d ln m/d ln V is −0.55. The net moment changes by +0.013 and −0.009 μB per formula unit.", "Its elastic constants didn't settle whether the structure is mechanically stable, and these results are for it with its symmetry kept.", "The remaining notes are on the crystal's structure and ground state.", "The magnetic order is undecided, since no order with opposed spins was tried."]}, "run_times": {"this_property": ["r²SCAN relaxation in a fixed cell, 8 runs (16 atoms, 224 k-points, spin-polarised): from 1.7 min (4 steps) to 3.2 min (7 steps) on 16 vCPUs (AMD EPYC), summing to 21 min."]}}